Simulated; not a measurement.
{"formula": "BaMoO3(SeO3)", "space_group": "P2_1/c", "property": "point defect", "of": {"defect": "interstitial O"}, "method": {"name": "r²SCAN supercell at one k-point, searched from several starting structures in PBEsol, relaxed in VASP, given its energies by single points in our DFT code, corrected for its size, and set against HSE06's band edges", "program": "VASP 6.6.1 for the supercells' structures, with our DFT code for their energies, our DFT code for the band edges and the permittivity, and pydefect 0.10.1 for the correction", "known_error": "This sort of defect wasn't checked systematically, but donors' levels deeper than 0.1 eV were 0.4 eV from measured ones on average, and anion vacancies' 0.6 eV; formation energies were 0.5 eV off for Schottky and Frenkel pairs, nearly all in halides, and a like calculation of neutral oxygen vacancies was 0.8 eV off. All those tests but the oxygen vacancies' had VASP's energies for the supercells, and not our DFT code's. The cells weren't relaxed again in our DFT code, which would usually change the energies only slightly."}, "notes": ["Charges from +2 to −2 were calculated, in a supercell of 72 atoms whose images lie 10.0 Å apart. There, at one mean-value k-point, away from Γ, VASP relaxed 16 defect structures with PBEsol, and then, with r²SCAN, the best at each charge that the defect held. A relaxation stops, often at its first step in the second functional, once it is predicted to gain under 4 meV more in the first or 8 meV in the second, and that gain is counted. One that runs out of steps may have up to 50 meV left. The size correction (after Kumagai and Oba) uses a static permittivity of 10.4 to 14.5 by axis.", "The remaining notes are on the crystal's structure and ground state.", "In a wide-gap oxide of Ti, V, Nb, Ta, Mo or W, the gap in r²SCAN is typically 0 to 15% below the measured edge of absorption, by our tests."], "caution": "Some of these results are doubtful; see the notes after them.", "structure": {"cell": {"a": 6.274, "b": 10.217, "c": 8.399, "beta": 95.21}, "sites": [["Ba", "4e", 0.2335, 0.1906, 0.0124], ["Mo", "4e", 0.2731, 0.5793, 0.2319], ["Se", "4e", 0.2084, 0.6025, 0.8243], ["O", "4e", 0.0611, 0.0173, 0.2254], ["O", "4e", 0.0834, 0.7388, 0.7409], ["O", "4e", 0.1058, 0.6137, 0.0043], ["O", "4e", 0.3114, 0.088, 0.6982], ["O", "4e", 0.3163, 0.5894, 0.4414], ["O", "4e", 0.4927, 0.153, 0.3258]], "relaxed_in": "r²SCAN", "starting_structure": "a calculated one from the Materials Project"}, "values": {"host_band_gap_eV": 4.42, "stable_charges": [2, 1, 0, -2], "transition_levels": [{"charges": "+2/+1", "above_valence_band_eV": 0.72, "below_conduction_band_eV": 3.7}, {"charges": "+1/0", "above_valence_band_eV": 1.24, "below_conduction_band_eV": 3.18}, {"charges": "0/-2", "above_valence_band_eV": 2.44, "below_conduction_band_eV": 1.98}], "formation_energy_with_fermi_level_at_valence_band_top_eV": {"+2": 0.44, "+1": 1.17, "0": 2.41, "-2": 7.29}, "formation_energy_with_fermi_level_in_mid_gap_eV": 2.41, "growth_for_these_energies": {"favours_the_defect": "most", "chemical_potentials_from_elements_at_0_K_eV": {"O": -1.1}, "in_equilibrium_with": ["O₂ gas at 1000 K and 1 bar"]}, "opposite_growth": {"chemical_potentials_from_elements_at_0_K_eV": {"O": -1.14}, "in_equilibrium_with": ["elemental Se", "solid BaMoO₄ from the Materials Project"], "adds_to_formation_energy_eV": 0.04}, "unpaired_electrons": {"+2": 0, "+1": 1, "0": 0, "-2": 0}}, "ground_state": {"method": "r²SCAN", "program": "our DFT code", "energy_above_hull_meV_per_atom": 0, "magnetic_order": "none"}, "notes_on_the_results": {"notes": ["Aligned by the mean electrostatic potential, HSE06's valence-band top lies 0.63 eV below r²SCAN's, and its conduction-band bottom 0.38 eV above r²SCAN's, whose gap is 3.41 eV with the supercell's settings. Unless it is said below, a deep level stays put while those edges move, so its depth changes by that edge's shift.", "The formation energies and levels are from single points in our DFT code with r²SCAN, at the same k-point, on the structures that VASP relaxed: the perfect cell's and the defect's at charges of +2, +1, 0, −1 and −2, and also as the trapped hole distorts it. The elements' energies are our DFT code's too, as the chemical potentials are. The structures, the spins, the orbitals that decide which states count and the relaxation that follows a capture are VASP's. So are r²SCAN's own gap and band edges above, and the energy by which the perfect crystal traps a carrier, which therefore compares only roughly with the energies here.", "The level (0/−2) takes more than one electron at once (negative U), and there the charge −1 lies 0.41 eV higher with its hole self-trapped (and its self-interaction taken out).", "At a charge of −2, it has 1 Se at 1.65 Å, and 2 O atoms have moved 1.1 to 1.2 Å away from it. At a charge of 0, it has 1 O at 1.48 Å. At a charge of +1, with one unpaired electron and 85% of the atoms' spin on two O, it has 1 O at 1.34 Å. At a charge of +2, it has 1 O at 1.43 Å, and one O atom has moved 0.7 Å off its site.", "From its element at 0 K, whatever else that would form, it costs 1.10 eV less.", "The following capture's numbers are only for information, and aren't settled, since one of its two states is never stable. At a charge of −1 the defect can capture an electron from the conduction-band bottom, which frees 2.39 eV. The atoms then move, by 7.3 amu^½ Å in mass-weighted distance, and give 1.32 eV to phonons, so the emission peaks at 1.08 eV. Of that relaxation, 0.41 eV is the correction for the cell's size, mostly for the ions' polarisation beyond it. The motion and its forces are only those within the cell. By the forces that set off that motion, the phonons' mean energy is 53 meV, and so the Huang–Rhys factor is 25. That makes the band 0.62 eV wide at half its height in the cold, and 0.71 eV at 300 K. The two states' parabolas cross 0.22 eV up, which is the classical barrier to capture without light. Any error in HSE06's gap passes into these energies. This capture is at the level (−1/−2), 2.03 eV above the valence-band top and 2.39 eV below the conduction-band bottom. That isn't among the levels above, since the state at a charge of −1 misses being stable by 0.41 eV where it comes nearest. In that state the hole traps itself. 65% of its orbital is on one O, with 11% on another O nearby. The first O's bond to Se, of 1.65 Å, lengthens by 0.14 Å, and its 2 bonds to Ba, of 2.62 to 3.34 Å, lengthen by between 0.14 and 0.64 Å. The O moves 0.55 Å relative to those neighbours.", "With the Fermi level at the valence-band top, the formation energy is 5.26 eV at a charge of −1. By these runs that charge is never stable.", "O₂ is taken as no richer than at 1000 K and 1 bar, and all else is at 0 K. With the Fermi level less than 0.78 eV below the conduction-band bottom its energy is below zero, so it would form until it had pushed the Fermi level back.", "By this method, the last hole at a charge of +2 is bound hardly more deeply, if at all, than one that traps itself in the perfect crystal, which gains 0.75 eV with its self-interaction avoided. So it may belong or pass to the host, and that charge may not be stable. Each charge's spin was chosen at a k-point that splits degenerate levels, and in PBEsol unless another came close there, so a higher one may be the true one. Only its likeliest places were calculated, so a lower one may have been missed. Only the nearest neighbours are listed, so longer bonds may be left out. In such a compound of Mo, HSE06's gap may be too wide as well as too narrow, and the levels' depths err with it. The edges' error also passes into the formation energies of charged states, and of those with a shallow or localised carrier."]}, "run_times": {"this_property": ["Our DFT code, r²SCAN single point (36 atoms, 24 k-points): 34 s on 4 vCPUs (AMD EPYC).", "Our DFT code, HSE06 single point with band energies (36 atoms, 12 k-points, bands at 2 k-points): 4.0 min on 16 vCPUs (AMD EPYC).", "Our DFT code, r²SCAN single point with band energies (36 atoms, 45 k-points, bands at 4 k-points): 14 s on 16 vCPUs (AMD EPYC).", "Our DFT code, r²SCAN DFPT Γ-point phonons, permittivity and Born charges with their ground state (36 atoms, 24 k-points, further k-points of its own for the field's response): 2.3 min on 16 vCPUs (AMD EPYC).", "pydefect, finite-size charge corrections, 25 runs: 2 to 9 s each on 4 vCPUs, summing to 92 s.", "Our DFT code, r²SCAN single point, 7 runs (1 k-point): from 26 s (72 atoms) to 2.5 min (73 atoms, spin-polarised, charged cell) on 4 vCPUs (Intel Xeon), summing to 8.2 min.", "Our DFT code, r²SCAN single point with band energies (36 atoms, 45 k-points, bands at 12 k-points): 1.7 min on 4 vCPUs (Intel Xeon).", "Its runs, timed or not, include those on the perfect crystal, and any on an element, but not those behind its hull of competing phases."]}}